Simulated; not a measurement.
{"formula": "Sr2Ni15Cu2", "space_group": "R-3m", "property": "electric field gradients and quadrupole couplings", "method": {"name": "r²SCAN", "program": "our DFT code", "known_error": "In our tests on 74 crystals, none a known magnet or with a U, 83 quadrupole couplings lay typically 10% from the measured ones, but small ones can be far off, and in four salts with nearly degenerate d orbitals Fe's Mössbauer splittings were mostly 1.6 to 3 times too large."}, "notes": ["The gradients are for atoms at rest. Vzz is the tensor's principal value of largest size. A coupling is the size of eQVzz/h, for the isotope's tabulated quadrupole moment Q (Stone, IAEA, INDC(NDS)-0833, 2021). A site's number counts its element's sites in the structure's order.", "The gradients are those of the magnetic state, whose order, uneven filling of the orbitals or slight distortion can give a site a gradient or an asymmetry that the structure's symmetry forbids. Where it makes a site's atoms differ, the largest is given. An NQR line leaves out the hyperfine field of that order, which would split it.", "The remaining notes are on the crystal's structure and ground state.", "r²SCAN can give a metal moments that are too large, or that the real one lacks, and can choose the wrong order."], "caution": "Some of these results are doubtful; see the notes after them.", "values": {"sites": {"Sr": {"Vzz_1e21_V_per_m2": 3.9, "asymmetry": 0.0, "isotope": "87Sr", "quadrupole_coupling_size_MHz": 28.8, "highest_NQR_line_MHz": 4.8}, "Ni1": {"Vzz_1e21_V_per_m2": -0.86, "asymmetry": 0.1, "isotope": "61Ni", "quadrupole_coupling_size_MHz": 3.38, "highest_NQR_line_MHz": 1.69}, "Ni2": {"Vzz_1e21_V_per_m2": 1.45, "asymmetry": 0.79, "isotope": "61Ni", "quadrupole_coupling_size_MHz": 5.68, "highest_NQR_line_MHz": 3.12}, "Ni3": {"Vzz_1e21_V_per_m2": 1.53, "asymmetry": 0.44, "isotope": "61Ni", "quadrupole_coupling_size_MHz": 5.98, "highest_NQR_line_MHz": 3.09}, "Cu": {"Vzz_1e21_V_per_m2": 2.37, "asymmetry": 0.0, "Vzz_axis": "along c (towards a neighbouring Cu)", "isotope": "63Cu", "quadrupole_coupling_size_MHz": 12.6, "highest_NQR_line_MHz": 6.31}}}, "structure": {"cell": {"a": 8.41, "c": 12.016}, "sites": [["Sr", "6c", 0, 0, 0.3455], ["Ni", "9d", 0.5, 0, 0.5], ["Ni", "18f", 0.2857, 0, 0], ["Ni", "18h", 0.1629, 0.8371, 0.1783], ["Cu", "6c", 0, 0, 0.0981]], "relaxed_in": "r²SCAN", "starting_structure": "a calculated one from the Alexandria database"}, "ground_state": {"method": "r²SCAN", "program": "our DFT code", "energy_above_hull_meV_per_atom": 44, "magnetic_order": "ferromagnetic"}, "notes_on_the_results": {"notes": ["By Löwdin's projections, Cu's d orbitals hold 9.77 electrons, and dxy + dx²−y² − (dxz + dyz)/2 − dz² is −0.02, with z along the axis of Vzz. These counts move charge from anions to cations, so they compare only between sites with like neighbours, and to about 0.03 electron. A positive imbalance makes Vzz more positive, but uneven p orbitals, which aren't counted, often outweigh it.", "The gradient at Ni1, Ni2 and Ni3 is less sure than the known error says. In our repeats of gradients over 0.3 × 10²¹ V/m² that passed our other checks, our DFT code's and VASP's sizes differed by over a quarter at 17 of 48 sites of Ni and 12 of 44 of Ir, against 4% of all others.", "At Sr, Ni1, Ni2 and Ni3, a coarser mesh of k-points may change the gradient by up to a quarter, or by 0.04 × 10²¹ V/m² where it is small."]}, "run_times": {"this_property": ["Our DFT code, r²SCAN single point with electric field gradients, 2 runs (19 atoms, spin-polarised): 88 s (400 k-points) and 2.7 min (864 k-points) on 16 vCPUs (Intel Xeon).", "Our DFT code, r²SCAN single point (19 atoms, 400 k-points, spin-polarised): 75 s on 16 vCPUs (AMD EPYC).", "Together these used 86 vCPU-minutes."]}}